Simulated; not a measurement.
{"formula": "Ca3SiO", "space_group": "Pnma", "property": "point defect", "of": {"defect": "V on Ca's site", "site": ["Ca", "4c", -0.0016, 0.25, 0.035]}, "method": {"name": "HSE06 supercell at one k-point, with the atoms held where r²SCAN left them after a search in PBEsol, and corrected for its size", "program": "VASP 6.6.1, with our DFT code for the band gap and the permittivities, and pydefect 0.10.1 for the correction", "known_error": "Twelve levels of V to Ni in five semiconductors, none an oxide or halide, lay 0.2 eV too near the valence band on average and up to 0.75."}, "notes": ["Where V has a partly filled d or f shell, its levels are less sure, since its structures and spins come from semilocal functionals, and a hybrid too can misplace such a shell.", "Only the nearest neighbours are listed, so longer bonds may be left out."], "caution": "Some of these results are doubtful; see the notes after them.", "structure": {"cell": {"a": 6.638, "b": 9.396, "c": 6.656}, "sites": [["Ca", "4c", -0.0016, 0.25, 0.035], ["Ca", "8d", 0.2366, 0.5177, 0.2634], ["Si", "4c", 0.0055, 0.25, 0.5009], ["O", "4a", 0, 0, 0]], "relaxed_in": "r²SCAN", "starting_structure": "a measured one from the Crystallography Open Database"}, "values": {"host_band_gap_eV": 0.61, "stable_charges": [0], "transition_levels": []}, "ground_state": {"method": "r²SCAN", "program": "our DFT code", "energy_above_hull_meV_per_atom": 0, "magnetic_order": "none"}, "notes_on_the_results": {"notes": ["Charges from +3 to −1 were calculated, in a supercell of 80 atoms whose images lie 13.3 Å apart. There, at one mean-value k-point, away from Γ, VASP relaxed 28 defect structures with PBEsol, and then, with r²SCAN, the best at each charge that the defect held. A relaxation stops, often at its first step in the second functional, once it is predicted to gain under 4 meV more in the first or 8 meV in the second, and that gain is counted. One that runs out of steps may have up to 50 meV left. The size correction (after Kumagai and Oba) uses a static permittivity of 28 to 32 by axis, from our DFT code's perturbation theory with r²SCAN. That functional gives this crystal a direct gap of only 0.33 eV, so the permittivity is a rough one, from a coarse k-mesh that avoids the points of high symmetry. Of two sites it is on the one that is lowest at a charge of +3, by 0.07 eV in PBEsol. Its other charges were started only there, and on another site its levels may differ.", "VASP then ran HSE06 on three of the defect's structures and on the perfect cell, with the atoms held. Those are the states that were stable in r²SCAN or might become so, with any other spin that lay lowest in PBEsol but that neither of the two could hold, and the hybrid hasn't tested any other charge. The valence-band top is the perfect cell's highest level, moved by r²SCAN's step from its k-point to the true top, and the gap of 0.6 eV is HSE06's by our DFT code.", "The defect is neutral at every Fermi level, with no level found in the gap. No positive state was found to be stable in the gap. No negative state was found to be stable in the gap (though the crossing (0/−1) lies only 0.32 eV inside the conduction band).", "Counting from the valence-band top, the study from r²SCAN's energies, in the same gap, has no level in the gap.", "At a charge of 0, with three unpaired electrons and 95% of the atoms' spin on one V, it has 2 O at 2.24 Å and 2 Si at 3.05 to 3.15 Å, where Ca had 2 O at 2.36 Å and 2 Si at 3.10 to 3.28 Å.", "In HSE06 some of the charge is in a band at a charge of +1, so that state is left out.", "The remaining notes are on the crystal's structure and ground state.", "In r²SCAN, a gap as narrow as this crystal's is often half the real one, or less."]}, "run_times": {"this_property": ["Our DFT code, r²SCAN single point (20 atoms, 24 k-points): 11 s on 4 vCPUs (AMD EPYC).", "Our DFT code, HSE06 single point (20 atoms, 32 k-points): 1.8 min on 16 vCPUs (AMD EPYC).", "Our DFT code, r²SCAN single point with band energies (20 atoms, 54 k-points, bands at 4 k-points): 20 s on 4 vCPUs (AMD EPYC).", "Our DFT code, r²SCAN DFPT permittivity and Born charges with their ground state (20 atoms, 24 k-points): 2.4 min on 16 vCPUs (AMD EPYC).", "Our DFT code, r²SCAN DFPT Γ-point phonons with their ground state (20 atoms, 24 k-points): 23 min on 16 vCPUs (AMD EPYC).", "pydefect, finite-size charge corrections, 30 runs: 2 to 3 s each on 4 vCPUs, summing to 75 s.", "Its runs, timed or not, include those on the perfect crystal, and the semilocal search for the defect's structures."]}}